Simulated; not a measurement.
{"formula": "Cs2AgBiCl6", "space_group": "Fm-3m", "property": "large polarons", "method": {"name": "r²SCAN+rVV10, by Fröhlich's model and Feynman's solution of it, from the band masses, the Born charges and the vibrations at Γ, with the response to a field in r²SCAN", "program": "dft", "known_error": "In our tests on six simple semiconductors and halides, the electrons' coupling lay within 20% of the value that follows from measurements in five (listed by Devreese, arXiv:cond-mat/0004497) and was half of it in CuCl (whose measured phonon we took from memory), and holes, edges of d or f bands and compounds of Pb, Bi or Po weren't tested."}, "notes": ["Spin–orbit coupling is left out. Where an edge is made of the levels of Bi, other than s levels, it can change that carrier's mass severalfold, and the other values change with the mass.", "Masses are in electron masses, at the polar phonons' energy from each band edge, and α is the Fröhlich coupling. The model leaves out short-range forces, which can trap a carrier whatever its α.", "The remaining notes are on the crystal's structure and ground state.", "r²SCAN+rVV10 puts Cu's and Ag's filled d levels too high, so such a compound's gap is typically 1 to 2 eV too narrow, and can close.", "With spin–orbit coupling a gap in r²SCAN+rVV10 is usually too narrow, so it needn't be nearer the real one than the gap without."], "caution": "Some of these results are doubtful; see the notes after them.", "values": {"electron_frohlich_coupling": 2.59, "electron_polaron_binding_meV": 57, "electron_polaron_mass_m_e": 0.65, "hole_frohlich_coupling": 2.9, "hole_polaron_binding_meV": 64, "hole_polaron_mass_m_e": 0.88, "mean_longitudinal_polar_phonon_meV": 21}, "structure": {"cell": {"a": 10.719}, "sites": [["Cs", "8c", 0.25, 0.25, 0.25], ["Ag", "4a", 0, 0, 0], ["Bi", "4b", 0.5, 0.5, 0.5], ["Cl", "24e", 0.2486, 0, 0]], "relaxed_in": "r²SCAN+rVV10", "starting_structure": "a measured one from the Crystallography Open Database"}, "ground_state": {"method": "r²SCAN+rVV10", "program": "dft", "energy_above_hull_meV_per_atom": 0, "magnetic_order": "none"}, "notes_on_the_results": {"notes": ["ε∞ is 3.88 and ε₀ is 10.1, and 1/ε∞ − 1/ε₀, as a mean over directions, is 0.159. The longitudinal polar modes that screen most lie between 12 and 32 meV.", "Electrons, at L: the conductivity mass is 0.38, and α uses ⟨√m⟩² = 0.39. Summed over the polar modes, α is 2.59, and with a mean phonon of 21 meV the length √(ħ/2mω) is 21.7 Å. The polaron is bound by 56.6 meV, and its mass is 0.65.", "Holes, at X: the conductivity mass is 0.42, and α uses ⟨√m⟩² = 0.48. Summed over the polar modes, α is 2.90, and with a mean phonon of 21 meV the length √(ħ/2mω) is 19.4 Å. The polaron is bound by 63.7 meV, and its mass is 0.88. With the band's anisotropy, the coupling is taken to add to the polaron's mass as α = 3.40 would in a round band. By direction and band, the masses run from about 0.22 to 0.86 or more, so one mass stands for them only roughly.", "The lowest vibration at Γ, at 9 cm⁻¹, is too near zero to tell whether the crystal would distort."]}, "run_times": {"this_property": ["r²SCAN+rVV10 finite-difference Γ-point phonons with their ground state (10 atoms, 3×3×3 k-mesh): 21 s on 16 vCPUs (Intel Xeon).", "r²SCAN DFPT permittivity and Born charges with their ground state (10 atoms, 3×3×3 k-mesh, further k-points of its own for the field's response): 25 s on 4 vCPUs (AMD EPYC).", "r²SCAN+rVV10 single point with band energies (10 atoms, 3×3×3 k-mesh, bands at 35 k-points): 7 s on 4 vCPUs (AMD EPYC).", "r²SCAN+rVV10 single point with band energies (10 atoms, 3×3×3 k-mesh, bands at 56 k-points): 10 s on 16 vCPUs (Intel Xeon).", "Together these used 10 vCPU-minutes."]}}